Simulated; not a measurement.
{"formula": "CsV3O8", "space_group": "P2_1/m", "property": "effective masses", "method": {"name": "r²SCAN without spin–orbit coupling or phonons, as the bare bands' conductivity masses, averaged over each edge's carriers at 300 K", "program": "The DFT code and BoltzTraP2 26.3.1"}, "notes": ["A carrier's mass is the harmonic mean over directions.", "The distance to the next band is the least at one k-point, among the states within 0.1 eV of the edge.", "Values are capped at 50 mₑ. A heavier mass is only rough, and the interpolation's noise can make it far too light.", "Coordinates of k are in the reciprocal axes of the conventional cell.", "The remaining notes are on the crystal's structure and ground state.", "In our tests on thirteen oxides of pentavalent V, the gap in r²SCAN was from 13% narrower than the measured one to 30% wider, and more often wider."], "caution": "Some of these results are doubtful; see the notes after them.", "values": {"electron_mass_mₑ": 3.1, "electron_masses_by_direction_mₑ": {"along b": 1.8, "along a": 2.4, "normal to the ab plane": "over 50"}, "electron_density_of_states_mass_mₑ": 4.6, "effective_density_of_conduction_states_at_300_K_per_cm3": 2.5e+20, "conduction_bottom_at": "zone-boundary point k = (0.5, 0, 0)", "distance_to_the_next_conduction_band_eV": 0.33, "hole_mass_mₑ": 9.1, "hole_masses_by_direction_mₑ": {"along b": 6.1, "along a": 6.2, "normal to the ab plane": "over 50"}, "hole_density_of_states_mass_mₑ": 9.2, "effective_density_of_valence_states_at_300_K_per_cm3": 7e+20, "valence_top_at": "Γ", "distance_to_the_next_valence_band_eV": 0.0}, "structure": {"cell": {"a": 5.033, "b": 8.519, "c": 8.298, "beta": 96.35}, "sites": [["Cs", "2e", 0.0645, 0.25, 0.4463], ["V", "2e", 0.0816, 0.25, 0.9371], ["V", "4f", 0.4331, 0.5566, 0.1719], ["O", "2e", 0.4288, 0.25, 0.7631], ["O", "2e", 0.8938, 0.25, 0.0784], ["O", "4f", 0.1079, 0.6024, 0.2084], ["O", "4f", 0.3223, 0.0892, 0.9967], ["O", "4f", 0.4454, 0.5562, 0.685]], "relaxed_in": "r²SCAN", "starting_structure": "a calculated one from the Materials Project"}, "ground_state": {"method": "r²SCAN", "program": "dft", "energy_above_hull_meV_per_atom": 0, "magnetic_order": "none"}, "notes_on_the_results": {"notes": ["Electrons, whose edge lies at the zone-boundary point k = (0.5, 0, 0): 1.80 mₑ along b, 2.42 along a and 2400 normal to the ab plane, with a harmonic mean of 3.09. Their density-of-states mass, with all bands and valleys, is 4.60 mₑ. At the edge's own wavevector, the next band lies 0.59 eV higher. Among the states within 0.1 eV of the edge, that vertical distance falls to about 0.33 eV.", "Holes, whose edge lies at Γ: 6.10 mₑ along b, 6.23 along a and 260 normal to the ab plane, with a harmonic mean of 9.14. Their density-of-states mass, with all bands and valleys, is 9.24 mₑ. At the edge's own wavevector, the next band lies 0.10 eV lower. Among the states within 0.1 eV of the edge, that vertical distance falls to zero.", "The remaining notes are on the crystal's structure and ground state.", "Learned potentials relaxed some other structures of this formula and put them higher, and DFT didn't calculate them, so one may still be lower."], "on_the_method": {"known_error": "We have no test on bands as narrow as its electrons' and holes', whose masses depend strongly on the functional, and whose real carriers often hop as small polarons."}}, "run_times": {"this_property": ["r²SCAN single point with band energies, 5 runs (24 atoms, 36 k-points): from 11 s (bands at 53 k-points) to 31 s (bands at 251 k-points) on 16 vCPUs (AMD EPYC), summing to 2.1 min.", "BoltzTraP2, band interpolation and Boltzmann transport (24 atoms, 7 bands, 560 irreducible k-points): 6 s on 4 vCPUs (Intel Xeon).", "Together these used 34 vCPU-minutes."]}}